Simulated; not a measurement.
{"formula": "Zn4Si2O7(OH)2·H2O", "space_group": "Imm2", "property": "relaxed structure and ground state", "method": {"name": "SCAN", "program": "VASP 6.6.1", "in_general": "The crystal is relaxed with density functional theory in VASP, a plane-wave PAW code, using SCAN, a meta-GGA functional, with spin. DFT starts from a learned potential's guess (PET-MAD or PET-OMat) where that lies near the starting structure, and from the starting structure too where the guess goes far. A few collinear magnetic orders are tried wherever a moment survives, and the relaxation keeps the starting symmetry unless such an order lowers it. All this is at 0 K, for perfectly ordered crystals, without zero-point energy, spin–orbit coupling, a Hubbard U or long-range dispersion forces. VASP gives the energies, forces and stresses, and our own optimiser moves the atoms and the cell, with the stress corrected for the finite cutoff."}, "notes": ["Its formula, as written here, counts as 2 formula units."], "structure": {"cell": {"a": 8.395, "b": 10.707, "c": 5.075}, "sites": [["Zn", "8e", 0.2033, 0.1619, 0], ["H", "4c", 0.3788, 0, 0.1741], ["H", "4c", 0.4108, 0, 0.6475], ["Si", "4d", 0, 0.1463, 0.5072], ["O", "2a", 0, 0, 0.5954], ["O", "2b", 0, 0.5, 0.0258], ["O", "4c", 0.3057, 0, 0.0266], ["O", "4d", 0, 0.1643, 0.1908], ["O", "8e", 0.1603, 0.2059, 0.6342]], "relaxed_in": "SCAN", "starting_structure": "a measured one from the Crystallography Open Database", "before_relaxation": {"space_group": "Imm2", "cell": {"a": 8.367, "b": 10.73, "c": 5.115}, "sites": [["Zn", "8e", 0.2047, 0.1613, 0], ["H", "4c", 0.374, 0, 0.1904], ["H", "4c", 0.4256, 0, 0.6432], ["Si", "4d", 0, 0.1465, 0.5076], ["O", "2a", 0, 0, 0.5912], ["O", "2b", 0, 0.5, 0.0195], ["O", "4c", 0.305, 0, 0.041], ["O", "4d", 0, 0.1669, 0.1938], ["O", "8e", 0.1602, 0.2055, 0.6362]]}}, "values": {"volume_Å3_per_atom": 11.4, "density_g_per_cm3": 3.51, "formation_energy_eV_per_atom": -1.882, "band_gap_eV": 3.77, "least_direct_gap_eV": 3.95, "magnetic_order": "none"}, "measured": ["Measured at an unlisted temperature: a = 8.367 Å, b = 10.730 Å and c = 5.115 Å (Zeitschrift für Kristallographie, 1977; COD 9008269). The relaxed volume is 0.7% smaller. In the measured cell, the relaxed fractional coordinates put every atom but H within 0.07 Å of its measured place, and every H within 0.13 Å. A measured place of H is often rough, above all where it was found with X-rays, which hardly see H and put it too near the atom that it is bonded to."], "notes_on_the_results": {"notes": ["Relaxed Zn₄Si₂O₇(OH)₂·H₂O (its formula unit is taken as Zn₂H₂SiO₅): space group Imm2, 20 atoms in the primitive cell, 11.40 Å³ per atom, 3.51 g/cm³", "Neighbours: Zn has 4 O (2 at 1.94, 1 at 1.95 and 1 at 1.96 Å) [ZnO₄ tetrahedron]. H1 and H2 have 1 O at 0.97 Å, and face 1 O at 2.05 to 2.12 Å (O–H···O 154 to 170°). Si has 4 O (3 at 1.62 and 1 at 1.63 Å) [SiO₄ tetrahedron, angles 106 to 113°]. O1 has 2 Si at 1.63 Å (148° apart). O2 has 2 H at 0.97 Å (101° apart). O3 has 1 H at 0.97 Å and 2 Zn at 1.94 Å (Zn–O–Zn 127°). O4 and O5 have 1 Si at 1.62 Å and 2 Zn at 1.94 to 1.96 Å. The shortest Zn–Si distance is 3.03 Å, Si–Si 3.13 Å and Zn–Zn 3.26 Å.", "Formation energy: −1.882 eV per atom, from hcp Zn (space group P6_3/mmc), H₂ molecules, Si (space group Fd-3m) and O₂ molecules.", "Magnetism: no moments survive from a start with parallel spins.", "Band gap (SCAN): 3.77 eV, indirect, from a point near k = (0, 0.86, 0.4) to Γ. The least direct gap is 3.95 eV, at Γ. Here k is in the reciprocal axes of the conventional cell."]}, "run_times": {"this_calculation": ["VASP, SCAN single point (20 atoms, 24 k-points, spin-polarised, light settings): 4.2 min on 4 vCPUs (Intel Xeon).", "The learned potential PET-OMat, finite-difference Hessian to precondition DFT's relaxation, 2 runs (20 atoms): 11 to 14 s each on 4 vCPUs.", "VASP, SCAN relaxation, 2 runs (20 atoms): 12 min (96 k-points, 3 steps) and 13 min (24 k-points, 6 steps) on 16 vCPUs (AMD EPYC).", "VASP, SCAN single point with band energies (20 atoms, 45 k-points, bands at 94 k-points): 18 min on 16 vCPUs (AMD EPYC).", "Together these used 11 vCPU-hours."]}}